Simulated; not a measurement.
{"formula": "Cs2NpI4Cl2", "space_group": "C2/m", "property": "magnetic ground state among collinear orders", "method": {"name": "r²SCAN+rVV10", "program": "dft", "known_error": "On compounds of Ce, Yb and the actinides in our tests, it told rightly whether a magnet has a net moment or is an antiferromagnet in 29 of 41, and gave moments to 30 of 43 that have no magnetic order."}, "notes": ["The moments are spins alone, and a site's is that within a sphere whose radius is about 0.4 of its atom's shortest bond.", "The values with spin–orbit coupling rest on a further run, with no atom moved and the spins started along c. All the others leave it out. A small change in an actinide's spin doesn't show that the coupling matters little.", "A partly filled 5f shell has several states in r²SCAN, and a calculation can end in one that is up to 0.1 eV per atom above the lowest, with another gap and another ranking of the magnetic orders.", "The moments on neptunium are the spins alone, without the orbital moment, which opposes the spin and is usually as large or larger. The real moments on neptunium, and their order, may be quite different, or they may vanish.", "r²SCAN puts the filled 5f levels of neptunium too high and the empty ones too low, so the real gap may be much wider than r²SCAN's, as it was by 1.5 to 2 eV in our tests of three dioxides."], "caution": "Some of these results are doubtful; see the notes after them.", "values": {"magnetic_order": "antiferromagnetic", "kind_of_order_is_decided_in_this_method": true, "net_moment_μB_per_formula_unit": 0.0, "site_moments_μB": {"Np": [2.92, -2.92], "I": [0.03, -0.03]}, "with_spin_orbit": {"sizes_of_spin_moments_μB": {"Np": 2.77}}, "without_it_on_the_same_k_points": {"sizes_of_spin_moments_μB": {"Np": 2.92}}, "list_of_orders": [{"order": "the ground state's order (spins opposed in all of the Np–Np pairs at 6.72 Å and half at 7.88 Å)", "energy_meV_per_magnetic_atom": -1.6}, {"order": "spins opposed in none of the Np–Np pairs at 6.72 Å and half at 7.88 Å", "energy_meV_per_magnetic_atom": -0.9}, {"order": "spins opposed in none of the Np–Np pairs at 6.72 Å and all at 7.88 Å", "energy_meV_per_magnetic_atom": -0.7}, {"order": "spins opposed in all of the Np–Np pairs at 6.72 Å and all at 7.88 Å", "energy_meV_per_magnetic_atom": -0.4}, {"order": "parallel spins", "energy_meV_per_magnetic_atom": 0}]}, "structure": {"cell": {"a": 13.408, "b": 8.331, "c": 6.682, "beta": 97.92}, "sites": [["Cs", "4i", 0.3416, 0, 0.7043], ["Np", "2a", 0, 0, 0], ["I", "8j", 0.1033, 0.2559, 0.7866], ["Cl", "4i", 0.1492, 0, 0.2865]], "relaxed_in": "r²SCAN+rVV10", "starting_structure": "a calculated one from the Alexandria database"}, "ground_state": {"method": "r²SCAN+rVV10", "program": "dft", "energy_above_hull_meV_per_atom": 17}, "notes_on_the_results": {"notes": ["By their coarse meshes of k-points, the list's energies can be several meV off.", "Spins are opposed in all of the Np–Np pairs at 6.68 Å and in half at 7.89 Å. The spins form alternating (1 1 −1) layers, 5.0 Å apart. With its spins parallel, the net moment is 3.00 μB per formula unit, which counts the spin outside the spheres too.", "This is the lowest state found from seven collinear starts. The list's distances and energies, per Np, are from rougher runs with fewer k-points, on the structure relaxed from parallel spins. With the two compared states relaxed and with the full k-points, this state lies 1.0 meV per Np below parallel spins. The list leaves out further states, from −0.2 up."]}}